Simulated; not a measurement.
{"formula": "Rb2K3NpO6", "space_group": "C2/m", "property": "Bader charges", "method": {"name": "r²SCAN, with Bader's analysis of the density", "program": "our DFT code", "known_error": "In our tests on over 100 crystals, our DFT code's and VASP's mean charges of an element differed by 0.01 e in the median, and by about 0.3 e at most, in perchlorates, where our DFT code's match a calculation with all the electrons."}, "notes": ["A Bader charge is not an oxidation state: in a salt it's usually smaller, and in an alloy it also counts how the atoms share the space.", "Our own script averages the atoms' charges, and gives any maximum of the density on a bond between two like atoms of a non-metal or metalloid to those atoms.", "The values leave out spin–orbit coupling.", "The remaining notes are on the crystal's structure and ground state.", "Where empty 5f levels set the gap, that in r²SCAN can be far narrower than a hybrid functional's, and we haven't tested it against measurement.", "With spin–orbit coupling a gap in r²SCAN is usually too narrow, so it needn't be nearer the real one than the gap without."], "structure": {"cell": {"a": 6.753, "b": 11.579, "c": 6.363, "beta": 111.69}, "sites": [["Rb", "4g", 0, 0.1667, 0], ["K", "2c", 0, 0, 0.5], ["K", "4h", 0, 0.3373, 0.5], ["Np", "2b", 0, 0.5, 0], ["O", "4i", 0.3214, 0, 0.1934], ["O", "8j", 0.1907, 0.3762, 0.2054]], "relaxed_in": "r²SCAN", "starting_structure": "a calculated one from the Alexandria database"}, "values": {"mean_charges_e": {"Rb": 0.83, "K": 0.84, "Np": 2.85, "O": -1.17}, "mean_basin_volumes_Å3": {"Rb": 25.3, "K": 21.2, "Np": 13.4, "O": 17.2}}, "ground_state": {"method": "r²SCAN", "program": "our DFT code", "energy_above_hull_meV_per_atom": 11, "magnetic_order": "none"}, "run_times": {"this_property": ["Our DFT code, r²SCAN single point with Bader charges (12 atoms, 180 k-points): 55 s on 4 vCPUs (Intel Xeon)."]}}